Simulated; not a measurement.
{"film": "amorphous In–Ga oxide (In:Ga = 1:5)", "defect": "one H in an oxygen vacancy", "method": "Plane-wave PAW DFT in VASP 6.6.1, with the potentials In_d, Ga_d_GW, Zn, O and H, at 450 eV, in a periodic amorphous cell of about 72 metal atoms, made self-consistent at the one k-point (¼, ¼, ¼). Each run begins with a rough one in PBEsol, which in a charged cell gives a BRMIX warning, as it starts from neutral atoms. Every run is a single point at a structure that r²SCAN relaxed in our DFT code, in a cell that a learned potential had quenched. A defect's structure is a minimum from a search about one site. It needn't be the lowest there, nor its charge the stable one. The cell has one defect for about 100 O, and a uniform background cancels any charge. Its O are matched to the perfect film's by the least movement, which also names any vacant site, and a distance from the defect is from the nearest of that site and its H. r²SCAN and LAK are meta-GGAs, and HSE06 is a screened hybrid. A hyperfine coupling, as ESR or ENDOR sees it, is between the cell's one unpaired electron and a nucleus, with the atoms at rest, scalar relativity and no spin–orbit coupling. It has an isotropic (Fermi contact) part and a dipolar one, and its principal values include both. The core's polarisation is included for O, and left out for the metals. The nuclear g-factors are 5.586 for ¹H, −0.758 for ¹⁷O, 1.231 for ¹¹⁵In, 1.344 for ⁶⁹Ga and 0.350 for ⁶⁷Zn, from PySCF's table. An atom's spin is that within its own sphere, so the atoms' spins add up to less than one, and H's small sphere holds only about 37% of a neutral H atom's. The spread is the share of the atoms over which the spin lies, by the participation ratio of their spins' sizes. The pattern's standard deviation is that in field of all the ESR lines together, resolved splittings included, from the couplings of all the cell's In, Ga and H, taken as those isotopes, over all directions, at a g of 2 and in a much greater field. It isn't one line's width, and where one nucleus gives most of it, ESR may see separate lines. In, Ga and Zn count as bonded to O within 2.65, 2.35 and 2.5 Å, and to H within 2.45, 2.2 and 2.25, and H to O within 1.3.", "film's_making": "The film is modelled by 8 cubic, periodic and stoichiometric cells of 180 atoms, with no surface and no hydrogen of their own. A learned potential cooled each from a melt, at 10 K/ps from 1,900 to 700 K, at no pressure. r²SCAN relaxed the cells to zero pressure, though a cube keeps a shear stress of about 1 GPa, and aged them: it put a vacancy (neutral, and +2) or a proton at each O, or a hydride beside each metal atom, relaxed, undid that and relaxed again, and kept any form that was over 0.04 eV lower with no O–O or metal–metal bond. A wider search can still find lower ones. A sputtered or ALD film isn't made so, and its structure may differ.", "known_errors": "Such a form is almost never the stable one, and many sites have none. Of about 2,100, 99% lay over the mean of the two neighbouring charges in HSE06, and a neutral H atom by 1.7 to 3.2 eV. In eight small radicals in r²SCAN, each element's largest principal values were on average within 3% of those of PySCF with all electrons. In another, whose spin lies in a p orbital of O, r²SCAN's isotropic part there was 50% too large, and HSE06's 4%. At a Zn with spin in its d shell, the core's term that is left out can exceed the isotropic coupling. In six defects' cells in r²SCAN, four k-points moved the largest isotropic coupling by at most 3%, though in three the gap closed, so a larger cell, which wasn't tried, might not hold the electron so. LAK's and HSE06's values are at r²SCAN's structure, and would differ at their own. No second code has repeated a film.", "lab_check": "Against the largest principal values at ten nuclei, of interstitial Zn in ZnSe, H in CaF₂, muonium in MgO and the radicals ZnH, GaO and InO, HSE06's median miss was 5%, with eight within 30%, which passes our bars of 15% and three quarters. r²SCAN's was 5%, and LAK's 6%. But the only Ga and In among them, in GaO and InO, were 46 and 68% too small in HSE06, 30 and 44% in r²SCAN, and 10 and 12% in LAK. We found no measured coupling of a vacancy, or in a film.", "series": "Hyperfine couplings: single H atoms in oxygen vacancies in amorphous In–Ga oxide (In:Ga = 1:5)", "cell": {"name": "cell 5, site 119", "atoms_with_no_defect": "In12 Ga60 O108", "side_Å": 12.96, "film's_density_g/cm³": 5.5}, "charge": "0", "hydrogen_is": "H on metal", "metals_about_the_vacant_site_in_the_perfect_film": "InGa2", "atoms_within_4_Å_of_the_defect_or_described_below,_by_their_numbers_in_this_cell,_xyz_in_Å": "the vacant site: -0.21 0.73 -0.05; H 179: 0.00 0.00 0.00; Ga 69: 1.42 0.30 0.61; Ga 51: -0.79 2.49 -0.81; In 6: -1.77 -0.10 1.13; O 137: -2.69 0.81 -0.55; O 158: -0.31 -0.97 2.41; O 161: 2.55 -1.15 0.47; O 113: 1.46 1.28 2.22; O 94: 2.62 1.25 -0.48; O 107: -1.26 1.53 2.61; O 117: 0.72 0.92 -3.02; O 109: -2.47 -1.94 0.12; O 130: 0.70 3.52 -1.27; O 122: -1.91 3.39 0.49; O 128: -1.32 -1.61 -2.52; O 138: 0.95 -2.89 -1.29; Ga 65: -0.67 -0.15 -3.46; Ga 28: 0.14 0.54 3.50; O 172: -1.72 3.19 -2.29; Ga 61: -1.30 3.35 2.27; In 11: -3.21 -1.01 -1.63; In 8: 2.34 2.53 -2.12; Ga 22: 3.93 -0.16 -0.48; In 9: -0.10 4.19 -3.18", "about_this_form": ["In r²SCAN this form's highest filled level lies over the conduction edge or within 0.3 eV of it, so in a larger cell the band may take its electrons."], "electrons": "one more than O²⁻, OH⁻, H⁻ and H₂ need", "spin's_spread": {"r²SCAN": 0.023, "LAK": 0.022, "HSE06": 0.02}, "atom_with_the_most_spin_in_its_sphere": {"r²SCAN": "Ga 51", "LAK": "Ga 51", "HSE06": "Ga 51"}, "nuclei,_which_are_any_H_and_the_atoms_with_the_most_spin_or_contact_density": [{"nucleus": "¹H of atom 179", "neighbours_(and_how_many_O_each_metal_has)": "Ga at 1.58 Å (3 O), In at 2.10 Å (5 O); nearest O at 2.61 and 2.84 Å", "spin_in_s,_p_and_d": {"r²SCAN": "0.018 0.001 0.000", "LAK": "0.019 0.002 0.000", "HSE06": "0.016 0.002 0.000"}, "isotropic_coupling_MHz": {"r²SCAN": 74.8, "LAK": 76.1, "HSE06": 64.5}, "principal_values_MHz": {"r²SCAN": [69.0, 70.8, 84.7], "LAK": [70.1, 71.7, 86.4], "HSE06": [57.9, 59.9, 75.8]}}, {"nucleus": "⁶⁹Ga of atom 51", "neighbours": "O at 1.86, 1.89 and 1.94 Å; nearest metal In at 2.99 Å", "from_the_defect_Å": 2.01, "in_the_perfect_film": "O at 1.84, 1.85, 1.87 and 1.92 Å; nearest metal In at 3.00 Å", "moved_from_there_Å": 0.16, "spin_in_s,_p_and_d": {"r²SCAN": "0.189 0.119 -0.001", "LAK": "0.202 0.123 -0.003", "HSE06": "0.203 0.124 0.003"}, "isotropic_coupling_MHz": {"r²SCAN": 3756, "LAK": 4098, "HSE06": 4004}, "principal_values_MHz": {"r²SCAN": [3685, 3687, 3895], "LAK": [4019, 4022, 4252], "HSE06": [3927, 3931, 4154]}}, {"nucleus": "¹⁷O of atom 130", "neighbours_(and_how_many_O_each_metal_has)": "Ga at 1.86 Å (3 O), In at 2.10 Å (6 O), In at 2.18 Å (5 O)", "from_the_defect_Å": 3.17, "in_the_perfect_film": "Ga at 1.84 Å (4 O), In at 2.10 Å (6 O), In at 2.17 Å (5 O)", "moved_from_there_Å": 0.13, "spin_in_s,_p_and_d": {"r²SCAN": "0.007 0.070 0.000", "LAK": "0.008 0.076 0.000", "HSE06": "0.008 0.073 0.000"}, "isotropic_coupling_MHz": {"r²SCAN": -65.6, "LAK": -69.4, "HSE06": -67.1}, "principal_values_MHz": {"r²SCAN": [-50.8, -51.6, -94.2], "LAK": [-55.1, -55.4, -97.7], "HSE06": [-51.1, -52.4, -97.9]}}, {"nucleus": "¹⁷O of atom 122", "neighbours_(and_how_many_O_each_metal_has)": "Ga at 1.89 Å (4 O), Ga at 1.89 Å (4 O), Ga at 1.94 Å (3 O)", "from_the_defect_Å": 3.2, "in_the_perfect_film": "Ga at 1.90 Å (4 O), Ga at 1.90 Å (4 O), Ga at 1.92 Å (4 O)", "moved_from_there_Å": 0.14, "spin_in_s,_p_and_d": {"r²SCAN": "0.010 0.034 0.000", "LAK": "0.009 0.038 0.000", "HSE06": "0.011 0.036 0.000"}, "isotropic_coupling_MHz": {"r²SCAN": -94, "LAK": -91, "HSE06": -98}, "principal_values_MHz": {"r²SCAN": [-87, -87, -108], "LAK": [-83, -84, -105], "HSE06": [-90, -91, -114]}}, {"nucleus": "⁶⁹Ga of atom 69", "neighbours": "O at 1.84, 1.88 and 1.89 Å; H at 1.58 Å; nearest metal Ga at 2.77 Å", "from_the_defect_Å": 1.58, "in_the_perfect_film": "O at 1.83, 1.85, 1.87 and 1.88 Å; nearest metal Ga at 2.76 Å", "moved_from_there_Å": 0.14, "spin_in_s,_p_and_d": {"r²SCAN": "0.007 0.011 0.005", "LAK": "0.007 0.010 0.005", "HSE06": "0.008 0.012 0.005"}, "isotropic_coupling_MHz": {"r²SCAN": 143, "LAK": 138, "HSE06": 155}, "principal_values_MHz": {"r²SCAN": [134, 135, 161], "LAK": [128, 129, 156], "HSE06": [145, 147, 173]}}, {"nucleus": "¹¹⁵In of atom 9", "neighbours": "O at 2.04, 2.08, 2.10, 2.18 and 2.19 Å; nearest metal Ga at 2.99 Å", "from_the_defect_Å": 4.67, "in_the_perfect_film": "O at 2.04, 2.08, 2.11, 2.17 and 2.19 Å; nearest metal Ga at 3.00 Å", "moved_from_there_Å": 0.1, "spin_in_s,_p_and_d": {"r²SCAN": "0.007 0.000 0.000", "LAK": "0.006 -0.001 0.000", "HSE06": "0.006 0.000 0.000"}, "isotropic_coupling_MHz": {"r²SCAN": 213, "LAK": 171, "HSE06": 180}, "principal_values_MHz": {"r²SCAN": [212, 213, 214], "LAK": [170, 171, 172], "HSE06": [179, 180, 181]}}, {"nucleus": "¹¹⁵In of atom 11", "neighbours": "O at 2.10, 2.11, 2.17, 2.18, 2.23 and 2.64 Å; nearest metal In at 3.24 Å", "from_the_defect_Å": 3.74, "in_the_perfect_film": "O at 2.10, 2.11, 2.15, 2.17, 2.25 and 2.62 Å; nearest metal In at 3.23 Å", "moved_from_there_Å": 0.02, "spin_in_s,_p_and_d": {"r²SCAN": "0.004 0.002 0.000", "LAK": "0.004 0.002 0.000", "HSE06": "0.004 0.002 0.000"}, "isotropic_coupling_MHz": {"r²SCAN": 139, "LAK": 101, "HSE06": 105}, "principal_values_MHz": {"r²SCAN": [137, 137, 143], "LAK": [99, 99, 105], "HSE06": [102, 103, 109]}}], "ESR_pattern's_standard_deviation_mT": {"whole": {"r²SCAN": 152.8, "LAK": 165.2, "HSE06": 161.6}, "without_the_nucleus_that_adds_most": {"r²SCAN": 28.8, "LAK": 22.4, "HSE06": 23.1}}, "run_times": ["r²SCAN single point with spin, and hyperfine couplings, in VASP (180 atoms): 2,165 s on 16 vCPUs (AMD EPYC).", "LAK single point with spin, and hyperfine couplings, in VASP (180 atoms): 2,348 s on 16 vCPUs (AMD EPYC).", "HSE06 single point with spin, and hyperfine couplings, in VASP (180 atoms): 4,741 s on 32 vCPUs (AMD EPYC)."]}